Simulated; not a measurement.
{"formula": "BaSrS2", "space_group": "P4/mmm", "property": "spin–orbit splittings at the band edges", "method": {"name": "r²SCAN with spin–orbit coupling", "program": "dft", "known_error": "In our tests on 11 semiconductors with no atom heavier than tellurium, r²SCAN's split-off energies were typically 5% under the measured ones (in Carrier and Wei, arXiv:cond-mat/0403409), while its gaps are usually too narrow, and its spin splittings have had only one test against measurement (Sakano et al., arXiv:1205.3005)."}, "notes": ["The bands, and so the gap, were made self-consistent with spin–orbit coupling, with no atom moved.", "The crystal has an inversion, which with time reversal keeps every level twofold, so no band's spins are split.", "The remaining notes are on the crystal's structure and ground state.", "The gap in r²SCAN+rVV10 is typically 20 to 30% too narrow, by our tests."], "caution": "The crystal's structure or ground state is in some doubt; see the notes after the results.", "values": {"r²SCAN_gap_without_the_coupling_eV": 2.66, "r²SCAN_gap_with_the_coupling_eV": 2.6, "valence_top_at": "Γ", "conduction_bottom_at": "Γ", "valence_split_off_energy_eV": 0.16, "valence_spin_splitting_meV": 0, "valence_spin_splitting_coefficient_α_eV_Å": 0, "conduction_spin_splitting_meV": 0, "conduction_spin_splitting_coefficient_α_eV_Å": 0}, "structure": {"cell": {"a": 4.401, "c": 6.221}, "sites": [["Ba", "1a", 0, 0, 0], ["Sr", "1d", 0.5, 0.5, 0.5], ["S", "1b", 0, 0, 0.5], ["S", "1c", 0.5, 0.5, 0]], "relaxed_in": "r²SCAN+rVV10", "starting_structure": "a calculated one from the Open Quantum Materials Database"}, "ground_state": {"method": "r²SCAN+rVV10", "program": "dft", "energy_above_hull_meV_per_atom": 36, "magnetic_order": "none"}, "notes_on_the_results": {"notes": ["Without the coupling, the valence edge at Γ has three levels within 16 meV. With it, the second pair of levels there lies 19 meV lower than the first, and the third 168 meV lower. That fits one threefold level which the crystal field has split, with a split-off energy of 157 meV, though the levels' orbitals weren't examined.", "Without the coupling, the conduction edge isn't a threefold level that lies clear of the other bands, so it gets no split-off energy.", "The remaining notes are on the crystal's structure and ground state.", "Another structure of this formula, one from Alexandria in space group R-3m, lies 23 meV per atom below the crystal."]}, "run_times": {"this_property": ["r²SCAN single point, 2 runs (4 atoms): 6 s (72 k-points) and 6 s (294 k-points) on 4 vCPUs (AMD EPYC).", "r²SCAN single point with band energies, 2 runs (4 atoms, 72 k-points): 6 s (bands at 20 k-points) and 8 s (bands at 78 k-points) on 4 vCPUs (AMD EPYC).", "r²SCAN+SOC single point with band energies (4 atoms, 72 k-points, with a search for the band edges over many further k-points): 8 s on 16 vCPUs (AMD EPYC).", "Together these used 3.9 vCPU-minutes."]}}